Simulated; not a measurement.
{"formula": "La2CuSi3", "space_group": "Fmmm", "property": "Bader charges", "method": {"name": "r²SCAN, with Bader's analysis of the density", "program": "our DFT code", "known_error": "In our tests on over 100 crystals, our DFT code's and VASP's mean charges of an element differed by 0.01 e in the median, and by about 0.3 e at most, in perchlorates, where our DFT code's match a calculation with all the electrons."}, "notes": ["A Bader charge is not an oxidation state: in a salt it's usually smaller, and in an alloy it also counts how the atoms share the space.", "Our own script averages the atoms' charges, and gives any maximum of the density on a bond between two like atoms of a non-metal or metalloid to those atoms.", "Electrons between the atoms, as in an electride, count as an atom's unless the density has a maximum there."], "structure": {"cell": {"a": 8.163, "b": 8.934, "c": 14.116}, "sites": [["La", "8f", 0.25, 0.25, 0.25], ["La", "8h", 0, 0.2437, 0], ["Cu", "8i", 0, 0, 0.3339], ["Si", "8i", 0, 0, 0.1692], ["Si", "16n", 0.2451, 0, 0.4155]], "relaxed_in": "r²SCAN", "starting_structure": "a calculated one from the Alexandria database"}, "values": {"mean_charges_e": {"La": 1.45, "Cu": -0.61, "Si": -0.76}, "mean_basin_volumes_Å3": {"La": 22.7, "Cu": 17.8, "Si": 21.8}}, "ground_state": {"method": "r²SCAN", "program": "our DFT code", "energy_above_hull_meV_per_atom": 0, "magnetic_order": "none"}, "run_times": {"this_property": ["Our DFT code, r²SCAN single point with Bader charges (12 atoms, 360 k-points): 16 s on 16 vCPUs (AMD EPYC)."]}}